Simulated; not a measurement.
{"formula": "Bi3Pt3O11", "space_group": "Pn-3", "property": "Bader charges", "method": {"name": "r²SCAN, with Bader's analysis of the density", "program": "our DFT code", "known_error": "In our tests on over 100 crystals, our DFT code's and VASP's mean charges of an element differed by 0.01 e in the median, and by about 0.3 e at most, in perchlorates, where our DFT code's match a calculation with all the electrons."}, "notes": ["Sites are numbered by element in the order of the structure's list, and are given only where an element's atoms differ by 0.05 e or more.", "A Bader charge is not an oxidation state: in a salt it's usually smaller, and in an alloy it also counts how the atoms share the space.", "Our own script averages the atoms' charges, and gives any maximum of the density on a bond between two like atoms of a non-metal or metalloid to those atoms.", "Electrons between the atoms, as in an electride, count as an atom's unless the density has a maximum there.", "The values leave out spin–orbit coupling."], "values": {"mean_charges_e": {"Bi": 2.03, "Pt": 1.68, "O": -1.01}, "charges_of_unlike_sites_e": {"Bi1": 2.08, "Bi2": 2.01, "O1": -1.21, "O2": -0.96, "O3": -0.97}, "mean_basin_volumes_Å3": {"Bi": 17.0, "Pt": 12.0, "O": 11.0}}, "structure": {"origin_choice": 2, "cell": {"a": 9.41}, "sites": [["Bi", "4b", 0, 0, 0], ["Bi", "8e", 0.3825, 0.3825, 0.3825], ["Pt", "12g", 0.0923, 0.75, 0.25], ["O", "8e", 0.1476, 0.1476, 0.1476], ["O", "12f", 0.6055, 0.25, 0.25], ["O", "24h", 0.0389, 0.0824, 0.7557]], "relaxed_in": "r²SCAN", "starting_structure": "a calculated one from the Materials Project"}, "ground_state": {"method": "r²SCAN", "program": "our DFT code", "energy_above_hull_meV_per_atom": 0, "magnetic_order": "none"}, "notes_on_the_results": {"notes": ["The remaining notes are on the crystal's structure and ground state.", "The ground state's Fermi level lies about 0.2 eV below a gap of about 1.3 eV, with 4 holes between them for every 68 atoms."]}, "run_times": {"this_property": ["Our DFT code, r²SCAN single point with Bader charges (68 atoms, 108 k-points): 43 s on 16 vCPUs (AMD EPYC)."]}}